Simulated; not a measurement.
{"formula": "Mn5Se8", "space_group": "P-3m1", "property": "magnetic ground state among collinear orders", "method": {"name": "r²SCAN", "program": "dft", "known_error": "On metals of V to Ni other than oxides and halides in our tests, it told rightly whether a magnet has a net moment or is an antiferromagnet in 82 of 96, made strong magnets' net moments 14% too large on average, and gave moments to 13 of 22 that have no magnetic order. Its competing phases and elements may have used any of our builds. Put on one zero, their energies agreed within 0.13 meV per atom in nine of ten, but about one magnetic run in fifty ended in another state."}, "notes": ["The moments are spins alone, and a site's is that within a sphere whose radius is about 0.4 of its atom's shortest bond.", "A label such as Mn1 counts that element's sites, in the structure's order.", "The polarisation is averaged over about 0.1 eV.", "Without a U, r²SCAN can turn an insulating sulfide or selenide with moments into a metal, as r²SCAN did GaV₄S₈ in our tests, though most such metals had no gap in HSE06 either.", "r²SCAN can give a metal moments that are too large, or that the real one lacks, and can choose the wrong order.", "r²SCAN's large moments on Mn made several metals' volumes over 5% too large in our tests."], "caution": "Some of these results are doubtful; see the notes after them.", "values": {"magnetic_order": "ferromagnetic", "kind_of_order_is_decided_in_this_method": true, "net_moment_μB_per_formula_unit": 19.0, "magnetisation_T": 0.79, "site_moments_μB": {"Mn1": 3.63, "Mn2": 4.13, "Mn3": 3.77, "Se1": -0.14, "Se2": -0.11}, "spin_polarisation_at_fermi_level_percent": 99, "whole_band_gap_of_the_insulating_spin_eV": 0.51, "list_of_orders": [{"order": "parallel spins", "energy_meV_per_magnetic_atom": 0}, {"order": "spins opposed in all of the Mn1–Mn2 pairs at 3.04 Å, all of the Mn1–Mn3 pairs at 3.66 Å, none of the Mn3–Mn3 pairs at 3.66 Å and none of the Mn2–Mn3 pairs at 4.76 Å", "energy_meV_per_magnetic_atom": 16.8}, {"order": "spins opposed in all of the Mn1–Mn2 pairs at 3.04 Å, none of the Mn1–Mn3 pairs at 3.66 Å, none of the Mn3–Mn3 pairs at 3.66 Å and all of the Mn2–Mn3 pairs at 4.76 Å", "energy_meV_per_magnetic_atom": 49}]}, "structure": {"cell": {"a": 7.319, "c": 6.078}, "sites": [["Mn", "1a", 0, 0, 0], ["Mn", "1b", 0, 0, 0.5], ["Mn", "3e", 0.5, 0, 0], ["Se", "2d", "1/3", "2/3", 0.2194], ["Se", "6i", 0.1648, 0.8352, 0.7591]], "relaxed_in": "r²SCAN", "starting_structure": "a calculated one, made by putting other elements into a structure from the Materials Project or the Crystallography Open Database and relaxing it with the learned potential PET-OMat"}, "ground_state": {"method": "r²SCAN", "program": "dft", "energy_above_hull_meV_per_atom": 25}, "notes_on_the_results": {"notes": ["By their coarse meshes of k-points, the list's energies can be several meV off.", "Another structure of this formula, one built by analogy with a form of V₅Se₈, in space group C2/m, lies 7 meV per atom below the crystal.", "This is the lowest state found from ten collinear starts. The list's distances and energies, per Mn, are from rougher runs with fewer k-points, on the structure relaxed from parallel spins. With the two compared states relaxed and with the full k-points, the best other state lies 14.3 meV per Mn higher. The list leaves out further states, from +58 up.", "The Mn ions lie on a symmetry axis and, by a rough count from the net moment, may have their d level partly filled, and no run started from a Jahn–Teller distortion that alternates from ion to ion. So r²SCAN could have missed a gap that needs such a distortion, or an order of the orbitals or charges.", "It is a half-metal, with its gap in the minority spin."]}}